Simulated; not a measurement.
{"material": "amorphous Ge₀.₈Ta₀.₂O₂.₁ on 4H-SiC", "family": "amorphous insulators on GaN and silicon carbide", "design": {"channel": "4H-SiC", "host": "Ge", "guest": "Ta", "share": 0.2, "nitrogen": 0}, "what": "one periodic stack of amorphous Ge₀.₈Ta₀.₂O₂.₁ and 4H-SiC(0001), with two interfaces", "formula": "Ta6C120Ge24H24O75Si120", "method": "Quenched from the melt with the learned potential PET-MAD, and partly relaxed in r²SCAN with the channel's inner planes held. The barriers use this stack's line-up, HSE06 edges for the channel, and dielectric-dependent PBE0 edges for the vibrating glass. The channel is two mirrored halves, whose backs are capped with hydrogen and face each other across a gap.", "check_against_measurements": {"summary": "Barriers for holes were compared with 18 photoemission values from three groups, mostly of simple oxides on GaN. A change of insulator within one group's values was 0.63 eV off, against 1.03 eV for predicting no change, but among the metal oxides alone it was hardly better than predicting no change. Barriers for electrons failed the same check (1.6 eV off, no better than no change), and oxynitrides, the interface's own dipole and the other properties are unchecked.", "properties": {"barrier for holes": {"bar": "missed, with an error in a change of 0.63 eV, where 0.5 was allowed and predicting no change gives 1.03", "least_change_taken_as_resolved": "0.65 eV"}}, "failed": {"barrier for electrons": "an error in a change of 1.63 eV, against a bar of 0.50 and 1.60 for predicting no change"}}, "known_limit": "Against 12 measured cases on GaN and SiC, ten of this method's conduction edges were within about 0.8 eV, as often high as low. MgO's was about 3 eV too low, and that of an oxide of Al and Ti 1.5 eV too high. So a change in the barrier for electrons between insulators was no better than predicting none.", "caveats": ["By our own rule, a cell is partly crystallised if its cations' strongest Bragg peak is over half a perfect crystal's. Glassy ones have 0.15 to 0.4 of it, and some lie between.", "The hybrid's gaps of these glasses can miss those of real films by about 2 eV either way. Silica's is 9.9 eV against a measured 8.9 (Afanas'ev and Stesmans, 2000), and MgO's barriers on GaN are 2.3 eV for holes and 0.1 for electrons, against a measured 1.2 and 2.8 (Supardan and colleagues, 2019)."], "quench_ps": 13.8, "partly_crystallised": false, "strongest_bragg_peak_of_the_cations": 0.266, "barriers_ev": {"electrons": 0.464, "holes": 3.142}, "r2scan_gap_at_one_k_point_ev": 2.907, "largest_force_left_ev_angstrom": 0.135, "structure_from_learned_potential": {"lattice_angstrom": [[9.228, 5.328, 0.0], [-9.228, 5.328, 0.0], [0.0, 0.0, 45.211]], "sites_fractional": [["Si", 0.9982, 0.4962, 0.607], ["Si", 0.164, 0.8333, 0.6052], ["Si", 0.998, 0.0029, 0.6046], ["Si", 0.1659, 0.3361, 0.6068], ["Si", 0.3327, 0.6728, 0.6069], ["Si", 0.3316, 0.1638, 0.6072], ["Si", 0.5028, 0.5028, 0.6068], ["Si", 0.6649, 0.8342, 0.604], ["Si", 0.5074, 0.9995, 0.6072], ["Si", 0.6663, 0.3378, 0.608], ["Si", 0.8342, 0.6722, 0.6042], ["Si", 0.8348, 0.1689, 0.6056], ["C", 0.1629, 0.6654, 0.5927], ["C", 0.3364, 0.9995, 0.5933], ["C", 0.1681, 0.1695, 0.5927], ["C", 0.3343, 0.5036, 0.594], ["C", 0.4986, 0.8336, 0.5911], ["C", 0.4979, 0.3324, 0.5933], ["C", 0.6661, 0.6678, 0.5911], ["C", 0.8322, 0.0025, 0.5912], ["C", 0.6683, 0.1713, 0.5934], ["C", 0.8337, 0.5019, 0.5929], ["C", 0.0003, 0.8371, 0.5912], ["C", 0.0003, 0.3337, 0.5916], ["Si", 0.1658, 0.6661, 0.5508], ["Si", 0.3344, 0.0001, 0.551], ["Si", 0.1673, 0.1676, 0.5507], ["Si", 0.3336, 0.5007, 0.5513], ["Si", 0.4992, 0.8332, 0.5501], ["Si", 0.4995, 0.3328, 0.5511], ["Si", 0.6661, 0.6665, 0.55], ["Si", 0.8332, 0.0008, 0.55], ["Si", 0.6668, 0.1678, 0.551], ["Si", 0.8334, 0.4998, 0.5508], ["Si", 0.0, 0.8339, 0.5499], ["Si", 1.0, 0.3333, 0.5503], ["C", 0.1667, 0.5, 0.5366], ["C", 0.3333, 0.8333, 0.5366], ["C", 0.1667, 1.0, 0.5366], ["C", 0.3333, 0.3333, 0.5366], ["C", 0.5, 0.6667, 0.5366], ["C", 0.5, 0.1667, 0.5366], ["C", 0.6667, 0.5, 0.5366], ["C", 0.8333, 0.8333, 0.5366], ["C", 0.6667, 1.0, 0.5366], ["C", 0.8333, 0.3333, 0.5366], ["C", 0.0, 0.6667, 0.5366], ["C", 0.0, 0.1667, 0.5366], ["Si", 0.1667, 0.5, 0.4948], ["Si", 0.3333, 0.8333, 0.4948], ["Si", 0.1667, 1.0, 0.4948], ["Si", 0.3333, 0.3333, 0.4948], ["Si", 0.5, 0.6667, 0.4948], ["Si", 0.5, 0.1667, 0.4948], ["Si", 0.6667, 0.5, 0.4948], ["Si", 0.8333, 0.8333, 0.4948], ["Si", 0.6667, 1.0, 0.4948], ["Si", 0.8333, 0.3333, 0.4948], ["Si", 0.0, 0.6667, 0.4948], ["Si", 0.0, 0.1667, 0.4948], ["C", 0.1667, 0.6667, 0.4808], ["C", 0.3333, 0.0, 0.4808], ["C", 0.1667, 0.1667, 0.4808], ["C", 0.3333, 0.5, 0.4808], ["C", 0.5, 0.8333, 0.4808], ["C", 0.5, 0.3333, 0.4808], ["C", 0.6667, 0.6667, 0.4808], ["C", 0.8333, 0.0, 0.4808], ["C", 0.6667, 0.1667, 0.4808], ["C", 0.8333, 0.5, 0.4808], ["C", 0.0, 0.8333, 0.4808], ["C", 0.0, 0.3333, 0.4808], ["Si", 0.1667, 0.6667, 0.4391], ["Si", 0.3333, 0.0, 0.4391], ["Si", 0.1667, 0.1667, 0.4391], ["Si", 0.3333, 0.5, 0.4391], ["Si", 0.5, 0.8333, 0.4391], ["Si", 0.5, 0.3333, 0.4391], ["Si", 0.6667, 0.6667, 0.4391], ["Si", 0.8333, 0.0, 0.4391], ["Si", 0.6667, 0.1667, 0.4391], ["Si", 0.8333, 0.5, 0.4391], ["Si", 0.0, 0.8333, 0.4391], ["Si", 0.0, 0.3333, 0.4391], ["C", 1.0, 0.5, 0.4253], ["C", 0.1667, 0.8333, 0.4253], ["C", 0.0, 0.0, 0.4253], ["C", 0.1667, 0.3333, 0.4253], ["C", 0.3333, 0.6667, 0.4253], ["C", 0.3333, 0.1667, 0.4253], ["C", 0.5, 0.5, 0.4253], ["C", 0.6667, 0.8333, 0.4253], ["C", 0.5, 1.0, 0.4253], ["C", 0.6667, 0.3333, 0.4253], ["C", 0.8333, 0.6667, 0.4253], ["C", 0.8333, 0.1667, 0.4253], ["Si", 1.0, 0.5, 0.3834], ["Si", 0.1667, 0.8333, 0.3834], ["Si", 0.0, 0.0, 0.3834], ["Si", 0.1667, 0.3333, 0.3834], ["Si", 0.3333, 0.6667, 0.3834], ["Si", 0.3333, 0.1667, 0.3834], ["Si", 0.5, 0.5, 0.3834], ["Si", 0.6667, 0.8333, 0.3834], ["Si", 0.5, 1.0, 0.3834], ["Si", 0.6667, 0.3333, 0.3834], ["Si", 0.8333, 0.6667, 0.3834], ["Si", 0.8333, 0.1667, 0.3834], ["C", 0.1667, 0.6667, 0.3694], ["C", 0.3333, 0.0, 0.3694], ["C", 0.1667, 0.1667, 0.3694], ["C", 0.3333, 0.5, 0.3694], ["C", 0.5, 0.8333, 0.3694], ["C", 0.5, 0.3333, 0.3694], ["C", 0.6667, 0.6667, 0.3694], ["C", 0.8333, 0.0, 0.3694], ["C", 0.6667, 0.1667, 0.3694], ["C", 0.8333, 0.5, 0.3694], ["C", 0.0, 0.8333, 0.3694], ["C", 0.0, 0.3333, 0.3694], ["H", 0.1667, 0.6667, 0.3458], ["H", 0.3333, 0.0, 0.3458], ["H", 0.1667, 0.1667, 0.3458], ["H", 0.3333, 0.5, 0.3458], ["H", 0.5, 0.8333, 0.3458], ["H", 0.5, 0.3333, 0.3458], ["H", 0.6667, 0.6667, 0.3458], ["H", 0.8333, 0.0, 0.3458], ["H", 0.6667, 0.1667, 0.3458], ["H", 0.8333, 0.5, 0.3458], ["H", 0.0, 0.8333, 0.3458], ["H", 0.0, 0.3333, 0.3458], ["Si", 0.9998, 0.5027, 0.0012], ["Si", 0.1737, 0.8381, 0.9985], ["Si", 0.999, 0.0021, 0.0008], ["Si", 0.1666, 0.3353, 0.0006], ["Si", 0.3333, 0.6663, 0.0012], ["Si", 0.3309, 0.1704, 0.9996], ["Si", 0.5042, 0.5032, 0.9993], ["Si", 0.6676, 0.8349, 0.0009], ["Si", 0.5001, 0.0002, 0.9994], ["Si", 0.6673, 0.3373, 0.999], ["Si", 0.8365, 0.6708, 0.0006], ["Si", 0.8342, 0.1667, 0.9997], ["C", 0.1677, 0.6696, 0.0143], ["C", 0.3356, 0.0046, 0.0134], ["C", 0.1653, 0.1685, 0.0142], ["C", 0.3363, 0.5006, 0.0139], ["C", 0.4998, 0.8337, 0.0139], ["C", 0.5002, 0.335, 0.0134], ["C", 0.6685, 0.6688, 0.0142], ["C", 0.8329, 0.0013, 0.0151], ["C", 0.6674, 0.1692, 0.0123], ["C", 0.8334, 0.5019, 0.014], ["C", 0.0047, 0.8364, 0.0129], ["C", 0.9992, 0.3345, 0.0141], ["Si", 0.1668, 0.6676, 0.0558], ["Si", 0.3337, 0.0008, 0.0553], ["Si", 0.1664, 0.1671, 0.0558], ["Si", 0.3342, 0.5, 0.0557], ["Si", 0.4999, 0.8334, 0.0557], ["Si", 0.5, 0.3335, 0.0553], ["Si", 0.6667, 0.6668, 0.0558], ["Si", 0.8333, 0.0003, 0.0561], ["Si", 0.6667, 0.1673, 0.055], ["Si", 0.8331, 0.5001, 0.0557], ["Si", 0.0011, 0.8337, 0.0553], ["Si", 0.9996, 0.3331, 0.0558], ["C", 0.1667, 0.5, 0.0695], ["C", 0.3333, 0.8333, 0.0695], ["C", 0.1667, 1.0, 0.0695], ["C", 0.3333, 0.3333, 0.0695], ["C", 0.5, 0.6667, 0.0695], ["C", 0.5, 0.1667, 0.0695], ["C", 0.6667, 0.5, 0.0695], ["C", 0.8333, 0.8333, 0.0695], ["C", 0.6667, 1.0, 0.0695], ["C", 0.8333, 0.3333, 0.0695], ["C", 0.0, 0.6667, 0.0695], ["C", 0.0, 0.1667, 0.0695], ["Si", 0.1667, 0.5, 0.1114], ["Si", 0.3333, 0.8333, 0.1114], ["Si", 0.1667, 1.0, 0.1114], ["Si", 0.3333, 0.3333, 0.1114], ["Si", 0.5, 0.6667, 0.1114], ["Si", 0.5, 0.1667, 0.1114], ["Si", 0.6667, 0.5, 0.1114], ["Si", 0.8333, 0.8333, 0.1114], ["Si", 0.6667, 1.0, 0.1114], ["Si", 0.8333, 0.3333, 0.1114], ["Si", 0.0, 0.6667, 0.1114], ["Si", 0.0, 0.1667, 0.1114], ["C", 0.1667, 0.6667, 0.1253], ["C", 0.3333, 0.0, 0.1253], ["C", 0.1667, 0.1667, 0.1253], ["C", 0.3333, 0.5, 0.1253], ["C", 0.5, 0.8333, 0.1253], ["C", 0.5, 0.3333, 0.1253], ["C", 0.6667, 0.6667, 0.1253], ["C", 0.8333, 0.0, 0.1253], ["C", 0.6667, 0.1667, 0.1253], ["C", 0.8333, 0.5, 0.1253], ["C", 0.0, 0.8333, 0.1253], ["C", 0.0, 0.3333, 0.1253], ["Si", 0.1667, 0.6667, 0.1671], ["Si", 0.3333, 0.0, 0.1671], ["Si", 0.1667, 0.1667, 0.1671], ["Si", 0.3333, 0.5, 0.1671], ["Si", 0.5, 0.8333, 0.1671], ["Si", 0.5, 0.3333, 0.1671], ["Si", 0.6667, 0.6667, 0.1671], ["Si", 0.8333, 0.0, 0.1671], ["Si", 0.6667, 0.1667, 0.1671], ["Si", 0.8333, 0.5, 0.1671], ["Si", 0.0, 0.8333, 0.1671], ["Si", 0.0, 0.3333, 0.1671], ["C", 1.0, 0.5, 0.1809], ["C", 0.1667, 0.8333, 0.1809], ["C", 0.0, 0.0, 0.1809], ["C", 0.1667, 0.3333, 0.1809], ["C", 0.3333, 0.6667, 0.1809], ["C", 0.3333, 0.1667, 0.1809], ["C", 0.5, 0.5, 0.1809], ["C", 0.6667, 0.8333, 0.1809], ["C", 0.5, 1.0, 0.1809], ["C", 0.6667, 0.3333, 0.1809], ["C", 0.8333, 0.6667, 0.1809], ["C", 0.8333, 0.1667, 0.1809], ["Si", 1.0, 0.5, 0.2228], ["Si", 0.1667, 0.8333, 0.2228], ["Si", 0.0, 0.0, 0.2228], ["Si", 0.1667, 0.3333, 0.2228], ["Si", 0.3333, 0.6667, 0.2228], ["Si", 0.3333, 0.1667, 0.2228], ["Si", 0.5, 0.5, 0.2228], ["Si", 0.6667, 0.8333, 0.2228], ["Si", 0.5, 1.0, 0.2228], ["Si", 0.6667, 0.3333, 0.2228], ["Si", 0.8333, 0.6667, 0.2228], ["Si", 0.8333, 0.1667, 0.2228], ["C", 0.1667, 0.6667, 0.2367], ["C", 0.3333, 0.0, 0.2367], ["C", 0.1667, 0.1667, 0.2367], ["C", 0.3333, 0.5, 0.2367], ["C", 0.5, 0.8333, 0.2367], ["C", 0.5, 0.3333, 0.2367], ["C", 0.6667, 0.6667, 0.2367], ["C", 0.8333, 0.0, 0.2367], ["C", 0.6667, 0.1667, 0.2367], ["C", 0.8333, 0.5, 0.2367], ["C", 0.0, 0.8333, 0.2367], ["C", 0.0, 0.3333, 0.2367], ["H", 0.1667, 0.6667, 0.2604], ["H", 0.3333, 0.0, 0.2604], ["H", 0.1667, 0.1667, 0.2604], ["H", 0.3333, 0.5, 0.2604], ["H", 0.5, 0.8333, 0.2604], ["H", 0.5, 0.3333, 0.2604], ["H", 0.6667, 0.6667, 0.2604], ["H", 0.8333, 0.0, 0.2604], ["H", 0.6667, 0.1667, 0.2604], ["H", 0.8333, 0.5, 0.2604], ["H", 0.0, 0.8333, 0.2604], ["H", 0.0, 0.3333, 0.2604], ["O", 0.9651, 0.7617, 0.7902], ["O", 0.8308, 0.5382, 0.8514], ["O", 0.3455, 0.3372, 0.7739], ["Ge", 0.6443, 0.9435, 0.667], ["O", 0.5783, 0.4133, 0.812], ["O", 0.9058, 0.8125, 0.8722], ["O", 0.8556, 0.5518, 0.6892], ["O", 0.1945, 0.849, 0.9623], ["O", 0.5307, 0.5102, 0.6423], ["O", 0.6132, 0.8026, 0.7421], ["O", 0.009, 0.2591, 0.8107], ["Ge", 0.963, 0.0065, 0.6777], ["O", 0.6806, 0.0749, 0.6956], ["O", 0.8014, 0.3522, 0.7997], ["Ta", 0.6368, 0.0665, 0.8477], ["O", 0.3233, 0.7801, 0.9147], ["Ge", 0.7145, 0.3944, 0.8276], ["Ge", 0.8304, 0.9942, 0.9488], ["O", 0.3208, 0.1467, 0.6438], ["O", 0.8755, 0.8002, 0.7321], ["O", 0.6364, 0.5597, 0.7576], ["O", 0.1433, 0.4744, 0.9129], ["Ge", 0.608, 0.714, 0.8325], ["O", 0.2802, 0.703, 0.8543], ["Ta", 0.9819, 0.8743, 0.8246], ["Ge", 0.7703, 0.6268, 0.876], ["O", 0.1514, 0.3373, 0.6431], ["O", 0.3884, 0.0725, 0.9181], ["O", 0.4849, 0.6136, 0.8046], ["Ge", 0.3504, 0.9176, 0.9386], ["O", 0.0084, 0.5049, 0.9647], ["O", 0.3027, 0.8121, 0.7923], ["Ge", 0.5099, 0.4818, 0.7858], ["O", 0.0539, 0.2157, 0.8898], ["O", 0.315, 0.1809, 0.9641], ["Ta", 0.9775, 0.2331, 0.7318], ["O", 0.6245, 0.2365, 0.8493], ["O", 0.3335, 0.9382, 0.686], ["Ge", 0.6303, 0.9645, 0.7278], ["O", 0.7149, 0.536, 0.9099], ["Ge", 0.9822, 0.3952, 0.7959], ["O", 0.5139, 0.981, 0.8804], ["Ta", 0.6959, 0.5334, 0.6656], ["O", 0.585, 0.024, 0.8074], ["O", 0.9994, 0.0053, 0.6403], ["O", 0.1174, 0.0137, 0.9125], ["Ge", 0.2286, 0.9871, 0.6651], ["O", 0.1645, 0.9502, 0.7492], ["O", 0.7834, 0.8191, 0.8186], ["O", 0.0084, 0.1873, 0.689], ["O", 0.6716, 0.3581, 0.9625], ["O", 0.3401, 0.3176, 0.9088], ["Ge", 0.1602, 0.5038, 0.9503], ["O", 0.0196, 0.05, 0.8508], ["O", 0.8437, 0.17, 0.6426], ["Ge", 0.0256, 0.2258, 0.8487], ["O", 0.3904, 0.1131, 0.7841], ["O", 0.8283, 0.6796, 0.6407], ["O", 0.1045, 0.9843, 0.691], ["O", 0.0995, 0.0476, 0.8011], ["Ge", 0.6857, 0.6958, 0.7308], ["Ge", 0.0067, 0.5634, 0.7055], ["Ge", 0.9847, 0.0162, 0.8908], ["O", 0.1529, 0.8337, 0.6414], ["O", 0.185, 0.6402, 0.6946], ["O", 0.9863, 0.0037, 0.9647], ["O", 0.4973, 0.8086, 0.6902], ["O", 0.9711, 0.3781, 0.6999], ["O", 0.1651, 0.3504, 0.9645], ["Ge", 0.4158, 0.7847, 0.881], ["O", 0.8315, 0.6662, 0.9643], ["Ge", 0.4443, 0.9826, 0.7821], ["Ge", 0.3313, 0.7769, 0.6756], ["O", 0.2063, 0.3872, 0.8512], ["O", 0.5312, 0.9926, 0.6427], ["Ge", 0.995, 0.32, 0.6615], ["O", 0.8336, 0.1505, 0.9632], ["O", 0.6659, 0.8368, 0.6395], ["O", 0.6259, 0.5939, 0.6981], ["O", 0.4973, 0.9877, 0.9635], ["Ge", 0.2009, 0.732, 0.8241], ["Ge", 0.0041, 0.7821, 0.7524], ["O", 0.6781, 0.8446, 0.9645], ["O", 0.992, 0.4714, 0.6432], ["Ge", 0.2841, 0.1502, 0.9261], ["O", 0.5725, 0.8366, 0.851], ["O", 0.1275, 0.8355, 0.8381], ["O", 0.6707, 0.3623, 0.6442], ["O", 0.4147, 0.6174, 0.8906], ["O", 0.804, 0.094, 0.7461], ["O", 0.1044, 0.1742, 0.7441], ["O", 0.015, 0.6305, 0.7413], ["O", 0.0216, 0.3868, 0.7583], ["O", 0.8226, 0.9609, 0.9111], ["Ta", 0.2634, 0.4256, 0.8909], ["Ta", 0.2278, 0.128, 0.7704], ["O", 0.7858, 0.9084, 0.6883], ["O", 0.6107, 0.5977, 0.8595], ["O", 0.8317, 0.1485, 0.8557], ["O", 0.0741, 0.5599, 0.813], ["O", 0.5249, 0.5106, 0.9627], ["Ge", 0.6826, 0.5172, 0.9475], ["O", 0.4964, 0.9836, 0.746], ["O", 0.3189, 0.6528, 0.9649], ["O", 0.3264, 0.6874, 0.6424]]}, "structure_after_r2scan": {"lattice_angstrom": [[9.228, 5.328, 0.0], [-9.228, 5.328, 0.0], [0.0, 0.0, 45.211]], "sites_fractional": [["Si", 0.9989, 0.4947, 0.607], ["Si", 0.1647, 0.8319, 0.6051], ["Si", 0.999, 0.0013, 0.6042], ["Si", 0.1667, 0.3346, 0.6066], ["Si", 0.3344, 0.6724, 0.6071], ["Si", 0.3321, 0.1627, 0.6071], ["Si", 0.5034, 0.5019, 0.6066], ["Si", 0.6658, 0.8338, 0.6043], ["Si", 0.5088, 0.9999, 0.6076], ["Si", 0.6668, 0.3364, 0.6074], ["Si", 0.8341, 0.6707, 0.6044], ["Si", 0.8346, 0.1666, 0.6053], ["C", 0.1642, 0.6643, 0.593], ["C", 0.3371, 0.9985, 0.5934], ["C", 0.1688, 0.1685, 0.5925], ["C", 0.335, 0.5029, 0.5942], ["C", 0.4996, 0.8336, 0.5914], ["C", 0.4982, 0.3313, 0.5932], ["C", 0.6667, 0.6676, 0.5913], ["C", 0.8329, 0.001, 0.5912], ["C", 0.6689, 0.1703, 0.5933], ["C", 0.8346, 0.5012, 0.593], ["C", 0.0007, 0.8353, 0.5913], ["C", 0.0004, 0.3319, 0.5917], ["Si", 0.166, 0.6658, 0.5508], ["Si", 0.3347, 0.9998, 0.551], ["Si", 0.1675, 0.1675, 0.5506], ["Si", 0.3338, 0.5007, 0.5513], ["Si", 0.4993, 0.8332, 0.5503], ["Si", 0.4994, 0.3325, 0.551], ["Si", 0.6663, 0.6667, 0.5501], ["Si", 0.8333, 0.0004, 0.5499], ["Si", 0.6668, 0.1675, 0.5509], ["Si", 0.8336, 0.4998, 0.5508], ["Si", 0.9999, 0.8334, 0.5499], ["Si", 0.9999, 0.3329, 0.5503], ["C", 0.1667, 0.5, 0.5366], ["C", 0.3333, 0.8333, 0.5366], ["C", 0.1667, 1.0, 0.5366], ["C", 0.3333, 0.3333, 0.5366], ["C", 0.5, 0.6667, 0.5366], ["C", 0.5, 0.1667, 0.5366], ["C", 0.6667, 0.5, 0.5366], ["C", 0.8333, 0.8333, 0.5366], ["C", 0.6667, 1.0, 0.5366], ["C", 0.8333, 0.3333, 0.5366], ["C", 0.0, 0.6667, 0.5366], ["C", 0.0, 0.1667, 0.5366], ["Si", 0.1667, 0.5, 0.4948], ["Si", 0.3333, 0.8333, 0.4948], ["Si", 0.1667, 1.0, 0.4948], ["Si", 0.3333, 0.3333, 0.4948], ["Si", 0.5, 0.6667, 0.4948], ["Si", 0.5, 0.1667, 0.4948], ["Si", 0.6667, 0.5, 0.4948], ["Si", 0.8333, 0.8333, 0.4948], ["Si", 0.6667, 1.0, 0.4948], ["Si", 0.8333, 0.3333, 0.4948], ["Si", 0.0, 0.6667, 0.4948], ["Si", 0.0, 0.1667, 0.4948], ["C", 0.1667, 0.6667, 0.4808], ["C", 0.3333, 0.0, 0.4808], ["C", 0.1667, 0.1667, 0.4808], ["C", 0.3333, 0.5, 0.4808], ["C", 0.5, 0.8333, 0.4808], ["C", 0.5, 0.3333, 0.4808], ["C", 0.6667, 0.6667, 0.4808], ["C", 0.8333, 0.0, 0.4808], ["C", 0.6667, 0.1667, 0.4808], ["C", 0.8333, 0.5, 0.4808], ["C", 0.0, 0.8333, 0.4808], ["C", 0.0, 0.3333, 0.4808], ["Si", 0.1667, 0.6667, 0.4391], ["Si", 0.3333, 0.0, 0.4391], ["Si", 0.1667, 0.1667, 0.4391], ["Si", 0.3333, 0.5, 0.4391], ["Si", 0.5, 0.8333, 0.4391], ["Si", 0.5, 0.3333, 0.4391], ["Si", 0.6667, 0.6667, 0.4391], ["Si", 0.8333, 0.0, 0.4391], ["Si", 0.6667, 0.1667, 0.4391], ["Si", 0.8333, 0.5, 0.4391], ["Si", 0.0, 0.8333, 0.4391], ["Si", 0.0, 0.3333, 0.4391], ["C", 1.0, 0.5, 0.4253], ["C", 0.1667, 0.8333, 0.4253], ["C", 0.0, 0.0, 0.4253], ["C", 0.1667, 0.3333, 0.4253], ["C", 0.3333, 0.6667, 0.4253], ["C", 0.3333, 0.1667, 0.4253], ["C", 0.5, 0.5, 0.4253], ["C", 0.6667, 0.8333, 0.4253], ["C", 0.5, 1.0, 0.4253], ["C", 0.6667, 0.3333, 0.4253], ["C", 0.8333, 0.6667, 0.4253], ["C", 0.8333, 0.1667, 0.4253], ["Si", 1.0, 0.5, 0.3834], ["Si", 0.1667, 0.8333, 0.3834], ["Si", 0.0, 0.0, 0.3834], ["Si", 0.1667, 0.3333, 0.3834], ["Si", 0.3333, 0.6667, 0.3834], ["Si", 0.3333, 0.1667, 0.3834], ["Si", 0.5, 0.5, 0.3834], ["Si", 0.6667, 0.8333, 0.3834], ["Si", 0.5, 1.0, 0.3834], ["Si", 0.6667, 0.3333, 0.3834], ["Si", 0.8333, 0.6667, 0.3834], ["Si", 0.8333, 0.1667, 0.3834], ["C", 0.1667, 0.6667, 0.3694], ["C", 0.3333, 0.0, 0.3694], ["C", 0.1667, 0.1667, 0.3694], ["C", 0.3333, 0.5, 0.3694], ["C", 0.5, 0.8333, 0.3694], ["C", 0.5, 0.3333, 0.3694], ["C", 0.6667, 0.6667, 0.3694], ["C", 0.8333, 0.0, 0.3694], ["C", 0.6667, 0.1667, 0.3694], ["C", 0.8333, 0.5, 0.3694], ["C", 0.0, 0.8333, 0.3694], ["C", 0.0, 0.3333, 0.3694], ["H", 0.1667, 0.6667, 0.3458], ["H", 0.3333, 0.0, 0.3458], ["H", 0.1667, 0.1667, 0.3458], ["H", 0.3333, 0.5, 0.3458], ["H", 0.5, 0.8333, 0.3458], ["H", 0.5, 0.3333, 0.3458], ["H", 0.6667, 0.6667, 0.3458], ["H", 0.8333, 0.0, 0.3458], ["H", 0.6667, 0.1667, 0.3458], ["H", 0.8333, 0.5, 0.3458], ["H", 0.0, 0.8333, 0.3458], ["H", 0.0, 0.3333, 0.3458], ["Si", 0.9978, 0.4998, 0.0012], ["Si", 0.1708, 0.8345, 0.9988], ["Si", 0.9977, 0.9995, 0.0007], ["Si", 0.1652, 0.3324, 0.0007], ["Si", 0.3308, 0.6628, 0.0009], ["Si", 0.3287, 0.1666, 0.9995], ["Si", 0.5023, 0.4999, 0.9994], ["Si", 0.6654, 0.8314, 0.0011], ["Si", 0.4977, 0.9962, 0.9991], ["Si", 0.6654, 0.3335, 0.9993], ["Si", 0.8344, 0.6678, 0.0005], ["Si", 0.8325, 0.1638, 0.9996], ["C", 0.1659, 0.6669, 0.0143], ["C", 0.334, 0.0017, 0.0132], ["C", 0.164, 0.1659, 0.014], ["C", 0.3349, 0.4982, 0.0138], ["C", 0.4977, 0.8306, 0.0137], ["C", 0.498, 0.3315, 0.0133], ["C", 0.6668, 0.666, 0.0143], ["C", 0.8316, 0.9987, 0.0149], ["C", 0.6655, 0.1656, 0.0121], ["C", 0.8318, 0.4993, 0.0141], ["C", 0.0027, 0.8338, 0.0128], ["C", 0.9976, 0.3317, 0.014], ["Si", 0.1665, 0.6671, 0.0557], ["Si", 0.3335, 0.0004, 0.0552], ["Si", 0.1661, 0.1666, 0.0557], ["Si", 0.3341, 0.4996, 0.0556], ["Si", 0.4993, 0.8326, 0.0556], ["Si", 0.4994, 0.3328, 0.0553], ["Si", 0.6664, 0.6664, 0.0558], ["Si", 0.8331, 1.0, 0.056], ["Si", 0.6663, 0.1666, 0.055], ["Si", 0.833, 0.4997, 0.0557], ["Si", 0.0007, 0.8332, 0.0553], ["Si", 0.9992, 0.3325, 0.0557], ["C", 0.1667, 0.5, 0.0695], ["C", 0.3333, 0.8333, 0.0695], ["C", 0.1667, 1.0, 0.0695], ["C", 0.3333, 0.3333, 0.0695], ["C", 0.5, 0.6667, 0.0695], ["C", 0.5, 0.1667, 0.0695], ["C", 0.6667, 0.5, 0.0695], ["C", 0.8333, 0.8333, 0.0695], ["C", 0.6667, 1.0, 0.0695], ["C", 0.8333, 0.3333, 0.0695], ["C", 0.0, 0.6667, 0.0695], ["C", 0.0, 0.1667, 0.0695], ["Si", 0.1667, 0.5, 0.1114], ["Si", 0.3333, 0.8333, 0.1114], ["Si", 0.1667, 1.0, 0.1114], ["Si", 0.3333, 0.3333, 0.1114], ["Si", 0.5, 0.6667, 0.1114], ["Si", 0.5, 0.1667, 0.1114], ["Si", 0.6667, 0.5, 0.1114], ["Si", 0.8333, 0.8333, 0.1114], ["Si", 0.6667, 1.0, 0.1114], ["Si", 0.8333, 0.3333, 0.1114], ["Si", 0.0, 0.6667, 0.1114], ["Si", 0.0, 0.1667, 0.1114], ["C", 0.1667, 0.6667, 0.1253], ["C", 0.3333, 0.0, 0.1253], ["C", 0.1667, 0.1667, 0.1253], ["C", 0.3333, 0.5, 0.1253], ["C", 0.5, 0.8333, 0.1253], ["C", 0.5, 0.3333, 0.1253], ["C", 0.6667, 0.6667, 0.1253], ["C", 0.8333, 0.0, 0.1253], ["C", 0.6667, 0.1667, 0.1253], ["C", 0.8333, 0.5, 0.1253], ["C", 0.0, 0.8333, 0.1253], ["C", 0.0, 0.3333, 0.1253], ["Si", 0.1667, 0.6667, 0.1671], ["Si", 0.3333, 0.0, 0.1671], ["Si", 0.1667, 0.1667, 0.1671], ["Si", 0.3333, 0.5, 0.1671], ["Si", 0.5, 0.8333, 0.1671], ["Si", 0.5, 0.3333, 0.1671], ["Si", 0.6667, 0.6667, 0.1671], ["Si", 0.8333, 0.0, 0.1671], ["Si", 0.6667, 0.1667, 0.1671], ["Si", 0.8333, 0.5, 0.1671], ["Si", 0.0, 0.8333, 0.1671], ["Si", 0.0, 0.3333, 0.1671], ["C", 1.0, 0.5, 0.1809], ["C", 0.1667, 0.8333, 0.1809], ["C", 0.0, 0.0, 0.1809], ["C", 0.1667, 0.3333, 0.1809], ["C", 0.3333, 0.6667, 0.1809], ["C", 0.3333, 0.1667, 0.1809], ["C", 0.5, 0.5, 0.1809], ["C", 0.6667, 0.8333, 0.1809], ["C", 0.5, 1.0, 0.1809], ["C", 0.6667, 0.3333, 0.1809], ["C", 0.8333, 0.6667, 0.1809], ["C", 0.8333, 0.1667, 0.1809], ["Si", 1.0, 0.5, 0.2228], ["Si", 0.1667, 0.8333, 0.2228], ["Si", 0.0, 0.0, 0.2228], ["Si", 0.1667, 0.3333, 0.2228], ["Si", 0.3333, 0.6667, 0.2228], ["Si", 0.3333, 0.1667, 0.2228], ["Si", 0.5, 0.5, 0.2228], ["Si", 0.6667, 0.8333, 0.2228], ["Si", 0.5, 1.0, 0.2228], ["Si", 0.6667, 0.3333, 0.2228], ["Si", 0.8333, 0.6667, 0.2228], ["Si", 0.8333, 0.1667, 0.2228], ["C", 0.1667, 0.6667, 0.2367], ["C", 0.3333, 0.0, 0.2367], ["C", 0.1667, 0.1667, 0.2367], ["C", 0.3333, 0.5, 0.2367], ["C", 0.5, 0.8333, 0.2367], ["C", 0.5, 0.3333, 0.2367], ["C", 0.6667, 0.6667, 0.2367], ["C", 0.8333, 0.0, 0.2367], ["C", 0.6667, 0.1667, 0.2367], ["C", 0.8333, 0.5, 0.2367], ["C", 0.0, 0.8333, 0.2367], ["C", 0.0, 0.3333, 0.2367], ["H", 0.1667, 0.6667, 0.2604], ["H", 0.3333, 0.0, 0.2604], ["H", 0.1667, 0.1667, 0.2604], ["H", 0.3333, 0.5, 0.2604], ["H", 0.5, 0.8333, 0.2604], ["H", 0.5, 0.3333, 0.2604], ["H", 0.6667, 0.6667, 0.2604], ["H", 0.8333, 0.0, 0.2604], ["H", 0.6667, 0.1667, 0.2604], ["H", 0.8333, 0.5, 0.2604], ["H", 0.0, 0.8333, 0.2604], ["H", 0.0, 0.3333, 0.2604], ["O", 0.9431, 0.735, 0.7899], ["O", 0.8148, 0.531, 0.8498], ["O", 0.3146, 0.3136, 0.7747], ["Ge", 0.6602, 0.9591, 0.6665], ["O", 0.5446, 0.3781, 0.8145], ["O", 0.891, 0.7969, 0.8728], ["O", 0.8591, 0.5512, 0.6885], ["O", 0.1881, 0.8421, 0.9624], ["O", 0.5318, 0.5085, 0.6421], ["O", 0.5828, 0.7596, 0.741], ["O", 0.9824, 0.2338, 0.8098], ["Ge", 0.9661, 0.0013, 0.677], ["O", 0.7051, 0.0772, 0.7001], ["O", 0.78, 0.34, 0.7995], ["Ta", 0.6162, 0.048, 0.8473], ["O", 0.31, 0.7654, 0.9147], ["Ge", 0.6954, 0.3784, 0.8283], ["Ge", 0.8265, 0.9883, 0.9492], ["O", 0.3238, 0.1455, 0.6438], ["O", 0.8495, 0.7644, 0.7324], ["O", 0.6117, 0.5232, 0.7598], ["O", 0.1252, 0.4543, 0.9132], ["Ge", 0.5855, 0.6889, 0.8336], ["O", 0.252, 0.6788, 0.854], ["Ta", 0.9611, 0.8503, 0.824], ["Ge", 0.7561, 0.6122, 0.8768], ["O", 0.1525, 0.3342, 0.6428], ["O", 0.3772, 0.0582, 0.9179], ["O", 0.4621, 0.585, 0.8061], ["Ge", 0.3423, 0.9051, 0.9388], ["O", 0.0051, 0.5003, 0.9647], ["O", 0.2792, 0.7963, 0.7915], ["Ge", 0.4812, 0.4496, 0.7875], ["O", 0.0332, 0.1947, 0.8889], ["O", 0.3102, 0.1726, 0.9638], ["Ta", 0.9269, 0.1898, 0.7295], ["O", 0.6238, 0.2274, 0.8518], ["O", 0.3358, 0.9375, 0.6859], ["Ge", 0.6097, 0.9287, 0.7281], ["O", 0.7105, 0.5201, 0.9103], ["Ge", 0.9547, 0.3674, 0.7941], ["O", 0.4864, 0.9594, 0.8784], ["Ta", 0.6944, 0.5248, 0.6651], ["O", 0.5549, 0.0136, 0.8076], ["O", 0.0038, 0.0024, 0.6399], ["O", 0.107, 0.9974, 0.9116], ["Ge", 0.2311, 0.9852, 0.6645], ["O", 0.1371, 0.926, 0.7479], ["O", 0.7612, 0.7899, 0.8193], ["O", 0.0065, 0.1799, 0.688], ["O", 0.6694, 0.3518, 0.9628], ["O", 0.3207, 0.2988, 0.9082], ["Ge", 0.155, 0.4966, 0.9502], ["O", 0.0091, 0.0301, 0.85], ["O", 0.8406, 0.1637, 0.6429], ["Ge", 0.0049, 0.2006, 0.8475], ["O", 0.3669, 0.0958, 0.7794], ["O", 0.8271, 0.6754, 0.6409], ["O", 0.1073, 0.9805, 0.6906], ["O", 0.0746, 0.0203, 0.7994], ["Ge", 0.6608, 0.6554, 0.7322], ["Ge", 0.0067, 0.5535, 0.7046], ["Ge", 0.9708, 0.996, 0.8904], ["O", 0.1559, 0.8306, 0.6415], ["O", 0.1887, 0.637, 0.6948], ["O", 0.9845, 0.0007, 0.9645], ["O", 0.508, 0.825, 0.6908], ["O", 0.9648, 0.3681, 0.6987], ["O", 0.1631, 0.3456, 0.9644], ["Ge", 0.3915, 0.7629, 0.88], ["O", 0.8282, 0.661, 0.9641], ["Ge", 0.4198, 0.9652, 0.7804], ["Ge", 0.3338, 0.7766, 0.6758], ["O", 0.1836, 0.3637, 0.8501], ["O", 0.5379, 0.9989, 0.6435], ["Ge", 0.997, 0.3157, 0.6613], ["O", 0.8306, 0.1455, 0.963], ["O", 0.6671, 0.8401, 0.6399], ["O", 0.6082, 0.5565, 0.6993], ["O", 0.4914, 0.9792, 0.9631], ["Ge", 0.178, 0.7062, 0.8227], ["Ge", 0.9838, 0.7548, 0.7522], ["O", 0.6751, 0.8394, 0.9648], ["O", 0.9927, 0.4663, 0.6431], ["Ge", 0.2714, 0.134, 0.9263], ["O", 0.5469, 0.813, 0.8502], ["O", 0.1015, 0.8056, 0.8375], ["O", 0.6701, 0.3566, 0.644], ["O", 0.3891, 0.5952, 0.8892], ["O", 0.7739, 0.0434, 0.7502], ["O", 0.0679, 0.1483, 0.7428], ["O", 0.0093, 0.6122, 0.741], ["O", 0.9693, 0.3431, 0.756], ["O", 0.8132, 0.9462, 0.9117], ["Ta", 0.2396, 0.402, 0.8901], ["Ta", 0.1956, 0.1051, 0.7679], ["O", 0.7893, 0.9031, 0.6879], ["O", 0.5925, 0.5797, 0.8617], ["O", 0.8093, 0.11, 0.8543], ["O", 0.0658, 0.535, 0.809], ["O", 0.5225, 0.5054, 0.9627], ["Ge", 0.6795, 0.51, 0.9481], ["O", 0.4753, 0.9516, 0.7452], ["O", 0.3137, 0.6465, 0.9645], ["O", 0.3346, 0.6892, 0.6431]]}, "definitions": "The barrier for holes is the channel's valence edge less the insulator's, and that for electrons is the insulator's conduction edge less the channel's. By our own rule, the glass's valence edge passes over one filled level for every 20 anions, which in oxides usually puts it 0.2 to 0.7 eV under the highest, and with nitrogen can put it further. Its conduction edge passes over up to as many empty levels that are spread over fewer than ten atoms.", "run_times": ["r²SCAN and HSE06 on the channel's crystal (8 atoms): 8 s on 16 vCPUs (Intel Xeon).", "melt, quench and vibrations of the glass with PET-MAD, 6 runs (124 atoms): 3,157 to 3,277 s each on 4 vCPUs (AMD EPYC).", "r²SCAN relaxation of the glass in the DFT code, 6 runs (124 atoms): 224 to 612 s each on 16 vCPUs (AMD EPYC).", "levels of the glass in the DFT code, once with HSE06 and twice with dielectric-dependent PBE0, 6 runs (124 atoms): 519 to 824 s each on 16 vCPUs (AMD EPYC).", "melt and quench of the insulator on the channel with PET-MAD, 10 runs (273 atoms): 649 to 1,565 s each on 16 vCPUs (AMD EPYC, Intel Xeon).", "r²SCAN relaxation of the stack in the DFT code, 10 runs (369 atoms): 189 to 391 s each on 16 vCPUs (AMD EPYC, Intel Xeon)."]}